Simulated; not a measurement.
{"formula": "KTa5O13", "space_group": "Pbcm", "property": "band gap", "method": {"name": "HSE06, without phonons or spin–orbit coupling, but for the values that name the coupling", "program": "dft"}, "notes": ["HSE06's band edges were sought on its k-mesh, at points where the ground state's bands lie at or near their edges, and where its own levels pointed to a narrower gap. So a place that symmetry doesn't fix is usually taken from those bands, and is only rough.", "The change that spin–orbit coupling makes to the gap is from HSE06 made self-consistent with it.", "Coordinates of k are in the reciprocal axes of the conventional cell."], "values": {"band_gap_eV": 4.81, "gap_type": "indirect", "valence_top_at": "Γ", "conduction_bottom_at": "near k = (0.07, 0.37, 0)", "least_direct_gap_eV": 4.85, "least_direct_gap_at": "Γ", "band_gap_with_spin_orbit_eV": 4.79, "gap_type_with_spin_orbit": "indirect, but nearly direct", "least_direct_gap_with_spin_orbit_eV": 4.81}, "structure": {"cell": {"a": 5.668, "b": 10.733, "c": 16.846}, "sites": [["K", "4d", 0.2042, 0.1741, 0.25], ["Ta", "4c", 0.3337, 0.25, 0], ["Ta", "8e", 0.1616, 0.5632, 0.0762], ["Ta", "8e", 0.3445, 0.6336, 0.637], ["O", "4d", 0.3672, 0.8461, 0.25], ["O", "8e", 0.0892, 0.5165, 0.6372], ["O", "8e", 0.1289, 0.106, 0.5036], ["O", "8e", 0.1314, 0.7185, 0.1259], ["O", "8e", 0.3621, 0.625, 0.5127], ["O", "8e", 0.4002, 0.2471, 0.1115], ["O", "8e", 0.4089, 0.0041, 0.6355]], "relaxed_in": "r²SCAN", "starting_structure": "a measured one from the Crystallography Open Database"}, "ground_state": {"method": "r²SCAN", "program": "dft", "energy_above_hull_meV_per_atom": 0, "band_gap_eV": 3.74, "band_gap_with_spin_orbit_eV": 3.7, "magnetic_order": "none"}, "notes_on_the_results": {"notes": ["At their nearest, the two edges' k-points lie 0.23 Å⁻¹ apart."], "on_the_method": {"known_error": "In our tests on 35 oxides of early transition metals to which it gave over 4 eV, HSE06's gap was always wider than the measured one, mostly an edge of absorption, by 1.0 eV on average."}}, "run_times": {"this_property": ["HSE06 single point with band energies, 2 runs (76 atoms, 6 k-points): 76 s (bands at 2 k-points) and 97 s (bands at 8 k-points) on 32 vCPUs (Intel Xeon).", "HSE06+SOC single point with band energies (76 atoms, 6 k-points, bands at 2 k-points): 12 min on 32 vCPUs (Intel Xeon).", "Together these used 8.1 vCPU-hours."]}}